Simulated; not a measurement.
{"formula": "Ba2AgAu7", "space_group": "P-4m2", "property": "plasma frequency and Fermi velocity", "method": {"name": "r²SCAN", "program": "The DFT code and BoltzTraP2 26.3.1", "known_error": "In our tests on 28 metals, its plasma frequencies missed the measured ones by 13% in the median and were mostly too high, most of all in the magnets Fe and FeSn, at 1.7 and 2.6 times the measured."}, "notes": ["BoltzTraP2 interpolated the bands from 216 irreducible k-points. The sums over the Fermi surface are at 300 K, without spin–orbit coupling. The plasma frequency is Drude's, unscreened. All electrons are taken to have one mean free path λ, which isn't calculated. Correlations that make electrons heavier are left out."], "structure": {"cell": {"a": 4.549, "c": 11.753}, "sites": [["Ba", "2g", 0, 0.5, 0.2547], ["Ag", "1a", 0, 0, 0], ["Au", "1b", 0.5, 0.5, 0], ["Au", "1c", 0.5, 0.5, 0.5], ["Au", "1d", 0, 0, 0.5], ["Au", "2g", 0, 0.5, 0.6375], ["Au", "2g", 0, 0.5, 0.8637]], "relaxed_in": "r²SCAN", "starting_structure": "a calculated one from the Alexandria database"}, "values": {"plasma_frequency_eV": 3.69, "rms_fermi_velocity_1e5_m_per_s": 7.43, "resistivity_times_mean_free_path_1e-16_ohm_m2": 28.3, "lowest_plasma_frequency_eV": 2.69, "highest_plasma_frequency_eV": 4.1, "resistivity_times_mean_free_path_along_best_axis_1e-16_ohm_m2": 23.6, "resistivity_times_mean_free_path_along_worst_axis_1e-16_ohm_m2": 46.9}, "ground_state": {"method": "r²SCAN", "program": "dft", "energy_above_hull_meV_per_atom": 44, "magnetic_order": "none"}, "notes_on_the_results": {"notes": ["The plasma frequency is 4.10 eV in the ab plane and 2.69 along c, with a root mean square of 3.69. On their own k-mesh, these sums have 0.23 states per eV and atom at the Fermi level.", "The resistivity times λ is 23.6 × 10⁻¹⁶ Ω m² in the ab plane and 46.9 along c, with a harmonic mean of 28.3."]}, "run_times": {"this_property": ["r²SCAN single point with band energies (10 atoms, 196 k-points, bands at 40 k-points): 49 s on 4 vCPUs (AMD EPYC).", "r²SCAN single point with band energies, 4 runs (10 atoms, 196 k-points): from 18 s (bands at 93 k-points) to 51 s (bands at 320 k-points) on 16 vCPUs (AMD EPYC), summing to 2.2 min.", "BoltzTraP2, band interpolation and Boltzmann transport, 3 runs (10 atoms, 8 bands): from 6 s (40 irreducible k-points) to 7 s (216 irreducible k-points) on 4 vCPUs (AMD EPYC), summing to 20 s.", "Together these used 39 vCPU-minutes."]}}